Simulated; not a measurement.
{"film": "Ni", "face": "Ni(111)", "precursor": "Ni(CH2CHCH2)2", "co_reactants": ["O2", "H2"], "about": "A calculated cycle of thermal atomic layer deposition (ALD), in growth on one face of the film itself, so it says nothing of nucleation on another material. Its values are calculated, and use a measurement only where they say so. The precursor and the process may never have been tried, and volatility wasn't calculated. * marks an adsorbed species, (g) a gas and (s) a solid. Formulas show which atoms are joined, and no multiple bonds.", "caveat": "In rev-vdW-DF2's tests of this slab with Cl, CO and an adatom, a finer k-mesh than the energies' moved an energy of adsorption by up to 0.01 eV (0.8%), a wider cell (where the site was the same) by 0.007 eV (0.4%), and more held layers by 0.01 eV (0.6%), where the percentages are of those energies' mean size. r²SCAN+rVV10 makes the clean slab a stronger magnet than rev-vdW-DF2 does (0.81 μB an atom against 0.65), and can stand apart on it: counted from CH₄ and H₂, it puts a C atom 0.48 eV higher, against at most 0.13 on the pure metals without spin.", "series": ["Thermal ALD on Ni(111) with O2 and then H2, in which the metal's precursor changes", "Thermal ALD on Ni(111) from Ni(CH2CHCH2)2, in which the co-reactant changes", "Thermal ALD from Ni(CH2CHCH2)2 and O2 and then H2, in which the film or its face changes"], "conditions": "Ni(CH2CHCH2)2 at 10 Pa for 2 s, then O2 at 100 Pa for 10 s, then H2 at 100 Pa for 10 s, each followed by 5 s in vacuum.", "method": {"slab": "The slab was cut from the crystal at rev-vdW-DF2's lattice (a = 3.497 Å), and is 6.1 Å thick, with its lowest 50% of atoms held. It's a magnet in rev-vdW-DF2, with up to 0.7 μB on an atom, and the learned potentials that proposed its structures take no spin.", "dft": "Plane-wave PAW DFT in our DFT code. Each adsorbed fragment and each step was calculated alone on a slab about 11 to 14 Å wide. Learned potentials proposed poses and paths, and rev-vdW-DF2 gave the structures and the adsorbates' harmonic vibrations. r²SCAN+rVV10, optB88-vdW and RPBE are single points on those. optB88-vdW is close kin to rev-vdW-DF2, so their agreement shows little. RPBE has no dispersion, and can leave a molecule unbound on those structures, which acts as a false barrier to its landing, so its kinetics means little for bulky precursors.", "network": "The steps were listed by rule: the loss of each ligand, the scissions of small fragments, chosen transfers of H and of ligands, and the ways to volatile products. A step outside that list may be faster. A metal complex or silane that any of our cycles doses is taken only in the pose in which it lands, even where a step makes it on the face. Some have a form that is lower by 0.2 to about 2 eV, so such a step can be far too slow. A larger ligand breaks down only by the one or two routes that a rough search with the learned potential PET-MAD found easiest, and takes H in one order. That choice matters: for one Ru precursor, adding other cycles' carbon fragments cut the growth 7 to 600 times, and the precursor's own deposition thousands of times.", "rates": "Harmonic transition-state theory, on the adsorbates' own modes less a saddle's lowest, with those under 50 cm⁻¹ raised to that, and ideal gases with their full entropy. There's no tunnelling, and equivalent paths count once. Diffusion and a molecule's landing in its adsorbed state are assumed to have no barrier. An atom joins or leaves a solid, with no barrier, as a bare adatom. On a flat face a lone one usually lies well above the solid, so the last ligand may leave more easily at a real step or island. A metal atom can also do so with one of the face's O, as at a kink, and in a further run with one halogen. Either can give etching, which may or may not be real. Where DFT's layers of a compound film's own elements, or of Al or Zn, gather into islands, atoms also pass straight between those and the solids, which can speed etching as well as growth, though a step's values are a lone adatom's. Other atoms first have to leave theirs.", "simulation": "Our own mean-field rate equations, with 15 sites a nm² and nothing fitted to measurements, ran from the clean face for up to 100 cycles. Residues can go on building up for thousands, so even a growth that isn't marked as still changing may later fall, or stop. By-products never return, one with a metal, Si or B but no C or H leaves no faster than its vapour pressure in that functional allows (where it isn't also a reactant, and the calculated solids and 100 Pa of O2 can make it up; RPBE's is often many powers of ten above the others', and can give false etching), and the face keeps its structure. In a cycle, residues stay on top and block the face, and a solid that their chemical potentials favour is only noted. The precursor was also run by itself, on the steps that all its cycles on this face share, and once more with its metal's carbides, nitrides, oxides and phosphides free to grow and one atomic layer of the film within reach. Any carbon of its own can also become graphite, with no barrier, in a third such run, and in no other. In those three its own O, and its N except on a nitride, are crowded as its other fragments are. No other solid has a surface of its own, so the model can miss the growth of an oxide that ends a real window. The cycles ended sooner only where they repeated exactly, or were very slow to integrate. Any others are marked as still changing if their deposit varied by over 5% plus 0.005 atoms a nm² in the last 30, unless they swing. A swing's mean can depend on the time steps. Bare foreign adatoms that are under 1e-20 a site name no solid, unless the face also holds islands of them, or bare carbon chains.", "crowding": "A fragment's binding weakens as in DFT's layers of it, or of one with the same two or more atoms other than H, and steeply beyond the densest, which a small cell can make too sharp for a large ligand. Any other, and NH3, is raised by the layer's spreading pressure times its van der Waals footprint, and if it's volatile by at most its binding. Any attraction in DFT's layers is left out, unless single atoms gather into islands. A gas with a calculated vapour pressure counts as volatile above 1e-4 Pa, a sharp switch that can itself start or stop the growth. Only this cycle's own layers lend their curves, so another cycle on this face may crowd the same fragment differently. A molecule that may lie on top of the layer takes almost no room, so one that evaporates slowly can pile up past a layer. A metal complex's saddle is raised as its reactants are, and any other by the mean of its two sides. There are no hydrogen bonds between unlike species, so NH3 and H2O are hindered too much. In 5678 of our rev-vdW-DF2 calculations of a fragment or a saddle in a layer of another, made after this rule was chosen, the mean rise was 0.52 eV, and 0.80 eV by this rule, whose mean error was 0.50 eV (77% of the rises' mean size). 40% of those layers were of O, CO, Cl or F, and 75% on pure metals. A full layer can jam, since a step's products need their whole size in it, which can give a false lack of growth. Growth can be very sensitive to those sizes: making one residue 7% smaller cut one cycle's a hundredfold, and giving fragments that differ only in H their own sizes, in place of one, moved some onsets by over 200 K, in several functionals alike. The model also assumes that H crowds only H, that bare metal atoms crowd only each other, that a co-reactant's own O, N, halogen, Si, B, Al or Zn species crowd only each other (but for O beside a halide or oxide precursor), and that all the rest crowd each other. In DFT's layers those groups do crowd each other. The assumption stands in for a real layer's defects and for reactions on top of it, so the groups' amounts can add up to more than a real face holds. One further run has a single group. Where a layer was calculated in two cells, and its lone fragment binds more strongly in the wider one than in the narrower, that gain is left out, as is any smaller repulsion."}, "checks_against_measurements": ["This model missed our pass mark against published processes (70% of each outcome right, and temperatures within 50 K, better than guessing their median and 75% in order). So did an earlier version, whose cases guided its changes. It ran at its own doses, on flat faces, and is fitted to no case, but wasn't built blind to any. Growth counted, self-limited or not, at any temperature that the paper tried, unless one foreign solid stayed favoured. The figures are rev-vdW-DF2's. Its new cases are too few for a pass. Of 6 processes that grew the metal, it grew it in 3, but all of those are just old cases with one more dose. In 6 that grew an oxide or a nitride, it grew no metal, but nothing else either. For 7 precursors, its temperatures of decomposition were a mean 219 K from the published ones (42% of the absolute temperature; +162 K with its sign), or 120 K (23%; +40 K) if their carbon can become graphite, against 85 K for guessing their median. Many of the published ones are only upper bounds, and one is disputed. On the old cases, which are no test of the changes, it grew the metal in 19 of the 24 that did (RPBE in 4, and rev-vdW-DF2 in 2 if every adsorbate crowds every other), and wrongly in 3 of the 11 that didn't. It was off by 78 K (16%; +58 K) in 18 lowest reported temperatures of growth, against 47 K for guessing, and by 267 K (50%; +255 K) in 8 of decomposition, or 126 K (24%; +37 K) with graphite, against 86 K. Temperatures outside 50 to 650 °C count as those ends, and without graphite 9 of the 15 precursors didn't decompose below 650 °C. Most of the processes that grew the metal burn the ligands of Ru, Rh or Ir, and none confirms the model's growth from a chloride, or of a silicide or an aluminide.", "The model also missed our pass mark on published processes for Co, Cu, Ni, Pt, W and four nitrides, with no silicide or aluminide among them. They were listed beforehand, but the model was then changed after runs on closely related cycles, and a few weren't calculated. In rev-vdW-DF2 it grew the metal in 13 of 15 that did (7 if every adsorbate crowds every other, and 4 in RPBE), though two of those were only a Cu precursor's own decomposition. The count stayed at 13 until more of nitrogen's steps were added, which made it 14, but that came after these results had been seen, so the gain is no test. It grew the metal in just 2 of 12 more that had been set aside as poorer tests. It grew a conducting nitride in 2 of 10 that did, and only from 450 °C. Of 28 that gave an oxide, another nitride or nothing, it wrongly grew the conductor in 11 (4 with that crowding), and nothing in 14. With O₂ or O₃ as the only co-reactant, all 12 processes of Co, Cu, Ni and W really gave oxides, but it gave the metal in 7. It was off by a mean 122 K (23% of the absolute temperature; +89 K with its sign) in 11 lowest reported temperatures of growth, most of all on the nitrides, against 79 K for guessing their median. In 11 temperatures of decomposition, many only bounds and none on Cu or Ni, it was off by 264 K (51%; +264 K), or 135 K (26%; +84 K) with graphite, against 66 K. Those figures count as 650 °C the 2 that didn't grow below that, and the 7 that didn't decompose (1 with graphite).", "Against the tabulated enthalpies of 26 whole reactions of 12 precursors (halides, carbonyls and RuO₄), for each molecule of precursor, the mean absolute error was 1.57 eV (47% of the mean size) in rev-vdW-DF2, 1.59 (47%) in r²SCAN+rVV10, 1.94 (57%) in optB88-vdW and 1.76 (52%) in RPBE. Every one was too far uphill in every method, so the methods' spread doesn't show this error. VASP repeated three of them in all but RPBE, and was a further 0.05 to 0.36 eV uphill (2% to 13% of the error). In rev-vdW-DF2, 93 differences between them of over 0.3 eV (5.1 on average) were 15% off, and 95% had the right sign. So rev-vdW-DF2 missed our pass mark (0.5 eV and 15%). For 3 that burn two precursors' ligands, the mean absolute error was 5.53 eV (8.9% of the mean size) in rev-vdW-DF2, 4.46 (7.1%) in r²SCAN+rVV10, 5.67 (9.1%) in optB88-vdW and 4.88 (7.8%) in RPBE. So rev-vdW-DF2 missed our pass mark (the same).", "Against 15 barriers of small molecules on Ru, Rh, Ir and NiAl, derived from measurements (three are those of functionals that match molecular beams, one of them RPBE), the mean absolute error was 0.41 eV (46% of the mean size) in rev-vdW-DF2, 0.50 (55%) in r²SCAN+rVV10, 0.35 (39%) in optB88-vdW and 0.16 (18%) in RPBE. On average rev-vdW-DF2 put the 7 from the gas 0.56 eV (77%) too low, the 5 splittings on the surface 0.29 eV (31%) too low and the 3 recombinations 0.28 eV (22%) too high. In rev-vdW-DF2, 29 differences between them of over 0.2 eV (0.87 on average) were 58% off, and 86% had the right sign. So rev-vdW-DF2 missed our pass mark (0.2 eV and 25%, with differences under 50% off and 85% right in sign). RPBE met it. Trends between faces are barely tested. No measured case had a halogen, a precursor or a large ligand, or was on Mo or a silicide.", "Against 9 binding energies of H, O and small molecules on Ru, Rh and Ir, derived from measurements, the mean absolute error was 0.33 eV (29% of the mean size) in rev-vdW-DF2, 0.49 (43%) in r²SCAN+rVV10, 0.33 (29%) in optB88-vdW and 0.29 (25%) in RPBE. In rev-vdW-DF2, all of them were too strong. RPBE's error is mostly that of NH₃ and two alkanes, which it binds too weakly or not at all. In rev-vdW-DF2, 7 differences between them of over 0.2 eV (0.61 on average) were 25% off, and 100% had the right sign. So rev-vdW-DF2 missed our pass mark (0.2 eV and 25%, with differences under 50% off and 85% right in sign). Trends between faces are barely tested. No measured case had a halogen, a precursor or a large ligand, or was on Mo or a compound."], "this_network": {"fragments": 54, "steps": {"with a saddle": 108, "with an estimated top": 1}, "layers": 11}, "how_steps_are_given": "Each functional's list is the reaction energy and the barrier (electronic, in eV), and log10 of the rate constant per second at 200, 300 and 400 °C. All are for the bare face, and count from reactants that lie apart, so crowding changes them. A rate is the constant times each reactant's coverage, and a landing's is for one site at its dose's pressure. The bonds and the prefactor are rev-vdW-DF2's, and the prefactor goes with the electronic barrier at 300 °C. The lists of fastest steps rank only scissions, chosen transfers and desorption, and not additions or most other reverse steps, which may be faster.", "cycle": {"simulation": "rev-vdW-DF2's at 175 °C", "outcome": "self-limited growth", "its last cycle's balance for each Ni atom, to two figures, without traces but with side reactions, which an endless supply of gas can make huge": "Ni(CH2CHCH2)2(g) + 0.94 H2(g) + 8.3 O2(g) → Ni(s) + 5.5 CO2(g) + 0.25 C2H2(g) + 5.7 H2O(g)", "doubt": "For its gases to leave at 175 °C, the model's crowding has to weaken their binding: C2H2's by at least 1.2 eV. On a real face they may stay, or react in another way.", "route": "One closed route along that cycle's net flows, for one unit of Ni. Others run beside it, so its net reaction needn't be the balance. On balance this route takes up no H2.", "net": {"reaction": "Ni(CH2CHCH2)2(g) + 17/2 O2(g) → Ni(s) + 6 CO2(g) + 5 H2O(g)", "electronic energy, and free energy at 200, 300 and 400 °C with each gas at 1 bar, in eV": {"rev-vdW-DF2": [-36.64, -37.09, -37.24, -37.39], "r²SCAN+rVV10": [-36.35, -36.79, -36.94, -37.1], "optB88-vdW": [-36.58, -37.02, -37.17, -37.33], "RPBE": [-35.78, -36.22, -36.37, -36.53]}, "agreement": "The functionals agree on the sign at 300 °C, where they differ by up to 0.87 eV, or 2% of its mean size.", "by_other_methods": {"about": "Enthalpy at 298 K, partly from measurement. The gases and the solid's free atoms are in each method, in Gaussians, with rev-vdW-DF2's vibrations. The atoms condense by their elements' measured enthalpies of sublimation (CRC Handbook, 2000), and a compound forms from its elements in rev-vdW-DF2. It has no spin–orbit coupling, whose lowering of a heavy atom would put deposition further downhill. No rate or simulation uses it. Against the tabulated enthalpies of 12 reductions of gaseous halides and oxides by H₂, the mean absolute error was 0.46 eV (20% of the mean size) in ωB97M-V, 0.55 (23%) in ωB97M(2) and 0.35 (15%) in CCSD(T). So ωB97M-V missed our pass mark (0.5 eV and 15%). On the 26 reactions by which the slabs' methods were checked, the mean absolute error was 0.72 eV (21% of the mean size) in ωB97M-V, 0.85 (25%) in ωB97M(2) and 0.32 (9.4%) in CCSD(T). On the 3 that burn ligands, the mean absolute error was 1.68 eV (2.7% of the mean size) in ωB97M-V, 1.68 (2.7%) in ωB97M(2) and 0.32 (2.1%) in CCSD(T) (on the 1 that gave a value). No scored case had Rh or Ir. The double hybrid ωB97M(2) can break down on Ni and Co complexes: it gives 4.0 eV for Ni(CO)4 → Ni + 4 CO, over twice CCSD(T)'s 1.9. No scored case had Co.", "enthalpy_at_25_°C_eV": {"CCSD(T)": -38.63, "ωB97M-V": -38.78, "ωB97M(2)": -37.2}}}, "doses": [{"dose": "Ni(CH2CHCH2)2", "sum": "Ni(CH2CHCH2)2(g) → Ni(s) + 2 H2(g) + 3 C2H2*", "steps": [{"step": "Ni(CH2CHCH2)2(g) → Ni(CH2CHCH2)2*", "rev-vdW-DF2": [-2.07, 0.0, 3.8, 3.8, 3.8], "r²SCAN+rVV10": [-2.34, 0.0, 3.8, 3.8, 3.8], "optB88-vdW": [-1.94, 0.0, 3.8, 3.8, 3.8], "RPBE": [-0.03, 0.0, -0.3, -0.4, -0.4]}, {"step": "Ni(CH2CHCH2)2* → Ni(CH2CHCH2)* + CH2CHCH2*", "note": "Its top is the highest of several saddles.", "rev-vdW-DF2": [-0.16, 0.36, 9.3, 10.0, 10.5], "r²SCAN+rVV10": [-0.11, 0.38, 9.1, 9.8, 10.3], "optB88-vdW": [-0.21, 0.27, 10.2, 10.7, 11.1], "RPBE": [-0.51, 0.33, 9.6, 10.3, 10.7], "bonds_at_the_saddle": "Ni–C 3.30 Å", "log10_prefactor": 13.1}, {"step": "Ni(CH2CHCH2)* → Ni* + CH2CHCH2*", "rev-vdW-DF2": [0.11, 0.42, 7.8, 8.5, 9.0], "r²SCAN+rVV10": [-0.05, 0.32, 8.9, 9.4, 9.8], "optB88-vdW": [0.26, 0.46, 7.4, 8.1, 8.7], "RPBE": [0.72, 0.9, 2.7, 4.3, 5.4], "bonds_at_the_saddle": "Ni–C 2.65 Å", "log10_prefactor": 12.2}, {"step": "CH2CHCH2* → CH2CHCH* + H*", "times": "2", "rev-vdW-DF2": [0.0, 0.55, 8.3, 9.1, 9.7], "r²SCAN+rVV10": [0.01, 0.59, 7.9, 8.8, 9.4], "optB88-vdW": [0.04, 0.6, 7.8, 8.7, 9.4], "RPBE": [0.07, 0.62, 7.5, 8.5, 9.2], "bonds_at_the_saddle": "C–H 1.75 Å", "log10_prefactor": 14.0}, {"step": "CH2CHCH* → CHCHCH* + H*", "times": "2", "rev-vdW-DF2": [-0.13, 0.45, 9.5, 10.1, 10.6], "r²SCAN+rVV10": [-0.06, 0.5, 8.9, 9.7, 10.3], "optB88-vdW": [-0.11, 0.49, 9.0, 9.8, 10.3], "RPBE": [-0.05, 0.51, 8.8, 9.6, 10.2], "bonds_at_the_saddle": "C–H 1.70 Å", "log10_prefactor": 14.1}, {"step": "CHCHCH* → C2H2* + CH*", "times": "2", "rev-vdW-DF2": [-0.28, 0.75, 5.2, 6.6, 7.6], "r²SCAN+rVV10": [-0.17, 0.81, 4.7, 6.1, 7.1], "optB88-vdW": [-0.23, 0.83, 4.5, 6.0, 7.0], "RPBE": [-0.25, 0.81, 4.7, 6.1, 7.2], "bonds_at_the_saddle": "C–C 1.98 Å", "log10_prefactor": 13.2}, {"step": "2 CH* → C2H2*", "rev-vdW-DF2": [-0.32, 0.75, 5.0, 6.5, 7.4], "r²SCAN+rVV10": [-0.52, 0.66, 6.0, 7.3, 8.1], "optB88-vdW": [-0.28, 0.78, 4.6, 6.1, 7.2], "RPBE": [-0.31, 0.78, 4.7, 6.2, 7.2], "bonds_at_the_saddle": "C–C 1.90 Å", "log10_prefactor": 13.0}, {"step": "2 H* → H2*, with no saddle by assumption", "times": "2", "note": "Many starts of H2* fell apart as they relaxed on the learned potential PET-MAD, so the simulation lets it split and rejoin with no saddle, beside any path that has one. DFT didn't test that.", "reaction_energy_eV": {"rev-vdW-DF2": 0.82, "r²SCAN+rVV10": 0.85, "optB88-vdW": 0.79, "RPBE": 0.76}}, {"step": "H2* → H2(g)", "times": "2", "rev-vdW-DF2": [0.26, 0.26, 11.8, 12.2, 12.4], "r²SCAN+rVV10": [0.35, 0.35, 10.9, 11.4, 11.7], "optB88-vdW": [0.2, 0.2, 12.5, 12.7, 12.9], "RPBE": [0.0, 0.0, 13.0, 13.1, 13.1], "log10_prefactor": 14.4}, {"step": "Ni* → Ni(s)", "reaction_energy_eV": {"rev-vdW-DF2": -1.17, "r²SCAN+rVV10": -1.26, "optB88-vdW": -1.11, "RPBE": -1.05}}]}, {"dose": "O2", "sum": "17/2 O2(g) + 3 C2H2* → 6 CO2(g) + 3 H2(g) + 5 O*", "steps": [{"step": "O2(g) → O2*", "times": "17/2", "rev-vdW-DF2": [-1.67, 0.0, 5.2, 5.1, 5.1], "r²SCAN+rVV10": [-1.82, 0.0, 5.2, 5.1, 5.1], "optB88-vdW": [-1.73, 0.0, 5.2, 5.1, 5.1], "RPBE": [-0.91, 0.0, 5.2, 5.1, 5.1]}, {"step": "O2* → 2 O*, with no saddle by assumption", "times": "17/2", "note": "Many starts of O2* fell apart as they relaxed on the learned potential PET-MAD, so the simulation lets it split and rejoin with no saddle, beside any path that has one. DFT didn't test that.", "reaction_energy_eV": {"rev-vdW-DF2": -3.28, "r²SCAN+rVV10": -3.46, "optB88-vdW": -3.27, "RPBE": -3.09}}, {"step": "C2H2* + O* → CHCHO*", "times": "3", "rev-vdW-DF2": [0.75, 1.7, -4.7, -1.6, 0.6], "r²SCAN+rVV10": [0.72, 1.69, -4.7, -1.5, 0.7], "optB88-vdW": [0.66, 1.69, -4.7, -1.5, 0.7], "RPBE": [0.51, 1.72, -4.9, -1.7, 0.5], "bonds_at_the_saddle": "C–O 1.77 Å", "log10_prefactor": 13.3}, {"step": "CHCHO* → HCO* + CH*", "times": "3", "rev-vdW-DF2": [0.09, 0.77, 4.8, 6.2, 7.2], "r²SCAN+rVV10": [0.4, 0.91, 3.4, 5.0, 6.2], "optB88-vdW": [0.11, 0.82, 4.3, 5.8, 6.8], "RPBE": [0.18, 0.85, 4.0, 5.5, 6.5], "bonds_at_the_saddle": "C–C 1.92 Å", "log10_prefactor": 13.0}, {"step": "CH* + O* → HCO*", "times": "3", "rev-vdW-DF2": [0.52, 1.46, -2.2, 0.5, 2.4], "r²SCAN+rVV10": [0.6, 1.5, -2.7, 0.2, 2.1], "optB88-vdW": [0.49, 1.47, -2.3, 0.4, 2.4], "RPBE": [0.38, 1.47, -2.3, 0.5, 2.4], "bonds_at_the_saddle": "C–O 1.78 Å", "log10_prefactor": 13.4}, {"step": "HCO* → CO* + H*", "times": "6", "rev-vdW-DF2": [-1.26, 0.21, 11.3, 11.7, 11.9], "r²SCAN+rVV10": [-1.22, 0.16, 11.8, 12.1, 12.2], "optB88-vdW": [-1.21, 0.25, 10.9, 11.3, 11.6], "RPBE": [-1.31, 0.22, 11.2, 11.6, 11.8], "bonds_at_the_saddle": "C–H 1.17 Å", "log10_prefactor": 13.5}, {"step": "CO* + O* → CO2*", "times": "6", "rev-vdW-DF2": [1.13, 1.62, -3.8, -0.8, 1.4], "r²SCAN+rVV10": [1.22, 1.52, -2.7, 0.1, 2.1], "optB88-vdW": [1.07, 1.62, -3.7, -0.7, 1.4], "RPBE": [0.49, 1.59, -3.4, -0.5, 1.6], "bonds_at_the_saddle": "O–C 1.59 Å", "log10_prefactor": 13.5}, {"step": "CO2* → CO2(g)", "times": "6", "rev-vdW-DF2": [0.15, 0.15, 12.5, 12.6, 12.7], "r²SCAN+rVV10": [0.22, 0.22, 11.8, 12.0, 12.2], "optB88-vdW": [0.21, 0.21, 11.9, 12.1, 12.3], "RPBE": [-0.08, 0.0, 13.0, 13.1, 13.1], "log10_prefactor": 14.0}, {"step": "2 H* → H2*, with no saddle by assumption", "times": "3", "values": "as above"}, {"step": "H2* → H2(g)", "times": "3", "values": "as above"}]}, {"dose": "H2", "sum": "5 H2(g) + 5 O* → 5 H2O(g)", "steps": [{"step": "H2(g) → H2*", "times": "5", "rev-vdW-DF2": [-0.26, 0.0, 5.8, 5.7, 5.7], "r²SCAN+rVV10": [-0.35, 0.0, 5.8, 5.7, 5.7], "optB88-vdW": [-0.2, 0.0, 5.8, 5.7, 5.7], "RPBE": [0.0, 0.0, 4.2, 4.4, 4.5]}, {"step": "H2* → 2 H*, with no saddle by assumption", "times": "5", "note": "Many starts of H2* fell apart as they relaxed on the learned potential PET-MAD, so the simulation lets it split and rejoin with no saddle, beside any path that has one. DFT didn't test that.", "reaction_energy_eV": {"rev-vdW-DF2": -0.82, "r²SCAN+rVV10": -0.85, "optB88-vdW": -0.79, "RPBE": -0.76}}, {"step": "H* + O* → OH*", "times": "10", "rev-vdW-DF2": [0.22, 1.25, 1.0, 3.3, 4.9], "r²SCAN+rVV10": [0.03, 1.3, 0.5, 2.9, 4.5], "optB88-vdW": [0.19, 1.28, 0.8, 3.1, 4.7], "RPBE": [0.18, 1.23, 1.3, 3.5, 5.1], "bonds_at_the_saddle": "O–H 1.32 Å", "log10_prefactor": 14.3}, {"step": "2 OH* → H2O* + O*", "times": "5", "rev-vdW-DF2": [0.25, 0.59, 7.3, 8.3, 9.1], "r²SCAN+rVV10": [0.7, 0.83, 4.8, 6.2, 7.3], "optB88-vdW": [0.26, 0.58, 7.4, 8.4, 9.1], "RPBE": [-0.01, 0.44, 8.9, 9.6, 10.2], "bonds_at_the_saddle": "O–H 1.65 Å, H–O 1.02 Å", "log10_prefactor": 13.5}, {"step": "H2O* → H2O(g)", "times": "5", "rev-vdW-DF2": [0.44, 0.44, 10.6, 11.2, 11.6], "r²SCAN+rVV10": [0.59, 0.59, 9.0, 9.9, 10.5], "optB88-vdW": [0.46, 0.46, 10.4, 11.0, 11.5], "RPBE": [0.05, 0.05, 13.0, 13.1, 13.1], "log10_prefactor": 15.1}]}]}, "competing_reactions": {"fastest_steps_of_each_reactant_and_ligand": {"Ni(CH2CHCH2)2*": [{"step": "Ni(CH2CHCH2)2* → Ni(CH2CHCH2)* + CH2CHCH2*", "values": "as above"}, {"step": "Ni(CH2CHCH2)2* → Ni(CH2CHCH2)(CH2CHCH)* + H*", "rev-vdW-DF2": [-0.48, 0.53, 8.9, 9.7, 10.3], "r²SCAN+rVV10": [-0.52, 0.54, 8.9, 9.7, 10.3], "optB88-vdW": [-0.47, 0.57, 8.6, 9.4, 10.0], "RPBE": [-0.61, 0.6, 8.2, 9.2, 9.8], "bonds_at_the_saddle": "C–H 1.74 Å", "log10_prefactor": 14.4}, {"step": "Ni(CH2CHCH2)2* + O* → Ni(CH2CHCH2)(CH2CHCH)* + OH*", "rev-vdW-DF2": [-0.25, 1.07, 3.3, 5.0, 6.3], "r²SCAN+rVV10": [-0.49, 0.9, 5.1, 6.5, 7.6], "optB88-vdW": [-0.29, 1.09, 3.1, 4.9, 6.2], "RPBE": [-0.43, 1.1, 2.9, 4.8, 6.1], "bonds_at_the_saddle": "C–H 1.44 Å, H–O 1.27 Å", "log10_prefactor": 14.5}, {"step": "Ni(CH2CHCH2)2* → Ni(CH2CHCH2)2(g)", "rev-vdW-DF2": [2.07, 2.07, -4.6, -0.7, 2.0], "r²SCAN+rVV10": [2.34, 2.34, -7.5, -3.1, 0.0], "optB88-vdW": [1.94, 1.94, -3.2, 0.5, 3.0], "RPBE": [0.03, 0.03, 13.0, 13.1, 13.1], "log10_prefactor": 17.6}], "O2*": [{"step": "O2* → 2 O*", "rev-vdW-DF2": [-3.28, 0.04, 12.4, 12.4, 12.5], "r²SCAN+rVV10": [-3.46, 0.01, 12.7, 12.7, 12.7], "optB88-vdW": [-3.27, 0.04, 12.3, 12.4, 12.4], "RPBE": [-3.09, 0.07, 12.0, 12.1, 12.2], "bonds_at_the_saddle": "O–O 1.51 Å", "log10_prefactor": 12.7}, {"step": "O2* → O2(g)", "rev-vdW-DF2": [1.67, 1.67, -0.8, 2.2, 4.2], "r²SCAN+rVV10": [1.82, 1.82, -2.5, 0.8, 3.1], "optB88-vdW": [1.73, 1.73, -1.4, 1.7, 3.8], "RPBE": [0.91, 0.91, 7.3, 8.9, 10.0], "log10_prefactor": 16.9}], "H2*": [{"step": "H2* → 2 H*", "rev-vdW-DF2": [-0.82, 0.07, 13.0, 13.1, 13.1], "r²SCAN+rVV10": [-0.85, 0.07, 13.0, 13.1, 13.1], "optB88-vdW": [-0.79, 0.1, 12.8, 12.9, 12.9], "RPBE": [-0.76, 0.09, 12.9, 13.0, 13.0], "bonds_at_the_saddle": "H–H 1.13 Å", "log10_prefactor": 13.7}, {"step": "H2* → H2(g)", "values": "as above"}], "CH2CHCH2*": [{"step": "CH2CHCH2* → CH2CHCH* + H*", "values": "as above"}, {"step": "CH2CHCH2* + O* → CH2CHCH* + OH*", "rev-vdW-DF2": [0.22, 1.23, 1.1, 3.2, 4.7], "r²SCAN+rVV10": [0.05, 1.14, 2.0, 3.9, 5.3], "optB88-vdW": [0.23, 1.28, 0.6, 2.7, 4.3], "RPBE": [0.25, 1.26, 0.8, 2.9, 4.4], "bonds_at_the_saddle": "C–H 1.44 Å, H–O 1.28 Å", "log10_prefactor": 14.0}]}, "the_precursor_alone": {"about": "One dose and purge of the precursor on the clean face at 400 °C, in rev-vdW-DF2's simulation.", "gases_given_off_less_taken_up_per_nm2": {"C2H2(g)": 24, "H2(g)": 24, "Ni(CH2CHCH2)2(g)": -9.5}, "left_on_each_nm2": {"C2*": 4.7, "C*": 0.093}, "one_of_its_routes": "Ni(CH2CHCH2)2(g) → Ni(s) + 3 C2H2(g) + 2 H2(g)", "steps": [{"step": "Ni(CH2CHCH2)2(g) → Ni(CH2CHCH2)2*", "values": "as above"}, {"step": "Ni(CH2CHCH2)2* → Ni(CH2CHCH2)(CH2CHCH)* + H*", "values": "as above"}, {"step": "Ni(CH2CHCH2)(CH2CHCH)* → Ni(CH2CHCH2)* + CH2CHCH*", "rev-vdW-DF2": [0.31, 0.48, 7.5, 8.3, 8.9], "r²SCAN+rVV10": [0.43, 0.43, 8.3, 8.9, 9.4], "optB88-vdW": [0.3, 0.52, 7.1, 7.9, 8.6], "RPBE": [0.16, 0.76, 4.6, 5.9, 6.8], "bonds_at_the_saddle": "Ni–C 3.12 Å", "log10_prefactor": 12.5}, {"step": "Ni(CH2CHCH2)* → Ni* + CH2CHCH2*", "values": "as above"}, {"step": "CH2CHCH2* → CH2CHCH* + H*", "values": "as above"}, {"step": "CH2CHCH* → CHCHCH* + H*", "times": "2", "values": "as above"}, {"step": "CHCHCH* → C2H2* + CH*", "times": "2", "values": "as above"}, {"step": "2 CH* → C2H2*", "values": "as above"}, {"step": "C2H2* → C2H2(g)", "times": "3", "rev-vdW-DF2": [2.83, 2.83, -12.8, -7.6, -4.0], "r²SCAN+rVV10": [2.99, 2.99, -14.6, -9.1, -5.3], "optB88-vdW": [2.65, 2.65, -10.9, -6.1, -2.7], "RPBE": [1.99, 1.99, -3.9, -0.3, 2.2], "log10_prefactor": 17.2}, {"step": "2 H* → H2*, with no saddle by assumption", "times": "2", "values": "as above"}, {"step": "H2* → H2(g)", "times": "2", "values": "as above"}, {"step": "Ni* → Ni(s)", "values": "as above"}]}, "by_thermodynamics": {"about": "Each reactant's most favourable overall reaction by itself or with the film, whatever its rate, among the calculated solids and this network's gases, by rev-vdW-DF2's free energy at 300 °C.", "Ni(CH2CHCH2)2": {"reaction": "Ni(CH2CHCH2)2(g) → Ni(s) + 7/2 C(s) + 5/2 CH4(g)", "electronic energy, and free energy at 200, 300 and 400 °C with each gas at 1 bar, in eV": {"rev-vdW-DF2": [-3.86, -4.63, -4.77, -4.91], "r²SCAN+rVV10": [-4.01, -4.77, -4.92, -5.06], "optB88-vdW": [-3.89, -4.66, -4.8, -4.94], "RPBE": [-3.27, -4.04, -4.18, -4.32]}, "agreement": "The functionals agree on the sign at 300 °C, where they differ by up to 0.74 eV, or 16% of its mean size."}, "O2": {"reaction": "2 Ni(s) + O2(g) → 2 NiO(s)", "electronic energy, and free energy at 200, 300 and 400 °C with each gas at 1 bar, in eV": {"rev-vdW-DF2": [-2.99, -2.14, -1.96, -1.79], "r²SCAN+rVV10": [-5.02, -4.16, -3.99, -3.82], "optB88-vdW": [-3.4, -2.54, -2.37, -2.2], "RPBE": [-2.08, -1.22, -1.05, -0.88]}, "agreement": "The functionals agree on the sign at 300 °C, where they differ by up to 2.94 eV, or 126% of its mean size."}, "H2": "none"}, "decomposition_in_the_gas": {"method": "Single points in Gaussian bases in our DFT code, on PBE0-D3(BJ) structures, for the single steps that a search with the learned potential OrbMol-v2 found likeliest. Saddles have transition-state theory's rates, and bonds that break without one a ceiling, from rejoining at every collision. The rates are for 10 Pa of the vapour in 100 Pa of N2, and are forward ones alone, so less is lost where the products rejoin. Surfaces, chains and routes of several steps aren't counted, and can be far faster. Against 5 measured rates of silanes' and aluminium alkyls' eliminations at high pressure, the rates were off by a mean factor of 18.1 in ωB97M-V, 19.8 in PBE0-D3(BJ) and 86.0 in r²SCAN-D4. As free-energy barriers, in ωB97M-V, 8 differences between them of over 0.2 eV (0.68 on average) were 29% off, and 100% had the right sign. So ωB97M-V missed our pass mark (tenfold, with differences under 50% off and 85% right in sign). No transition metal's rate was checked, nor the slowing at low pressure. These rates aren't in the simulation.", "Ni(CH2CHCH2)2": {"fastest_at_400_°C": "Ni(CH2CHCH2)2 → Ni + CH2CHCH2CH2CHCH2", "doubts": ["Some of these results are doubtful; see the notes after them."], "log10 of a ceiling on the calculated channels' forward rate per second at 200, 300 and 400 °C": {"ωB97M-V": [-9.1, -4.5, -1.2], "PBE0-D3(BJ)": [-11.0, -6.0, -2.5], "r²SCAN-D4": [-18.6, -11.8, -7.0], "ωB97M(2)": [-25.7, -17.7, -12.1], "CCSD(T)": [-18.4, -12.1, -7.7]}, "notes_on_the_results": {"doubts": ["The fastest channel, Ni(CH2CHCH2)2 → Ni + CH2CHCH2CH2CHCH2, needs a change of spin, so its real rate may be lower by many powers of ten.", "ωB97M-V's energy of Ni(CH2CHCH2)2 → Ni + CH2CHCH2CH2CHCH2 is 84 kJ/mol below CCSD(T)'s 334 (both electronic), so the main value is unsure.", "The energy of Ni(CH2CHCH2)2 → Ni + CH2CHCH2CH2CHCH2 by ωB97M(2) lies 66 kJ/mol outside the other functionals' 250 to 357 (all electronic). Either side may be wrong."]}}, "O2": {"fastest_at_400_°C": "O2 → 2 O", "log10 of a ceiling on the calculated channels' forward rate per second at 200, 300 and 400 °C": {"ωB97M-V": [-48.3, -38.7, -32.0], "PBE0-D3(BJ)": [-49.1, -39.4, -32.5], "r²SCAN-D4": [-51.4, -41.2, -34.1], "ωB97M(2)": [-47.9, -38.4, -31.7], "CCSD(T)": [-45.8, -36.6, -30.2]}}, "H2": {"fastest_at_400_°C": "H2 → 2 H", "log10 of a ceiling on the calculated channels' forward rate per second at 200, 300 and 400 °C": {"ωB97M-V": [-39.8, -31.6, -25.8], "PBE0-D3(BJ)": [-38.0, -30.1, -24.5], "r²SCAN-D4": [-39.4, -31.3, -25.6], "ωB97M(2)": [-39.8, -31.6, -25.8], "CCSD(T)": [-40.2, -31.9, -26.1]}}}}, "simulated_growth": {"about": "Simulated every 25 °C. Growth is the metal's atoms a nm² in the last cycle, and counts from 0.15. It's unlimited, as in chemical vapour deposition, if it's over 30 or if a dose of the precursor by itself still deposits over a quarter as much after 200 to 1,900 s of it, on the shared steps, which lack any traps or routes that this cycle's add. That deposit may then still be changing, by tenfold or more. What one reactant deposits otherwise is named at about that share, and etching is a net loss of the metal. Such rates assume an endless supply of gas. Self-limited growth needn't be saturated, since the cycle may clear the residues that stop a reactant by itself. A window is where growth is self-limited, the metal's share of the deposit is within 9 at.% of the film's, the precursor doesn't go on depositing with its residues, and no foreign solid is named. One is named only if it's favoured at the end of every dose (in unlimited growth, of the precursor's), among the elements and the incomplete set of compounds, nearly all binary, that were calculated. The face also has to hold over one atom a nm² of each of its foreign elements, even if only in whole ligands, so a solid may be favoured within a window too. Of several, the one that gains most for each of its atoms is named, though another may be more stable. Where the cycles swing, and no solid passes that test in all of them, one that passes it in over half of them is named. Wherever growth passed those tests as self-limited, up to five cycles were also run with the precursor's dose 100 times as long, and likewise with that of any co-reactant with Al or Zn. The precursor's part of a deposit is its metal, and that co-reactant's is all the rest. Unless that part was then under 4.5 atoms a nm², or under 7.5 times the usual growth, whole runs followed with the dose 10 and 100 times as long, and one that swings gives its mean. A rise from one length to the next is steep if each usual dose's length adds over 0.15 atoms a nm², and over a quarter of the usual growth. Growth doesn't count as self-limited where that part passes 45 atoms a nm² (80 for the precursor on a metal, with a co-reactant of Si or B, or with one of Al or Zn where the precursor alone deposits under 0.15) with or after a steep rise, even if it then levels off. Where the hundredfold dose gave under 45, but over 13.5 and over 22.5 times the usual growth, a dose 1,000 times as long was run too, which counts only if its own rise is steep. All those runs start from the clean face, which a longer dose can poison sooner, so a rise can be missed. The amounts are given up to 400 °C, and not for the further runs. All four functionals put every checked deposition from a halide, a carbonyl or RuO4 too far uphill, by about half of its enthalpy's mean size, so a lack of growth, or etching, may be false even where they agree.", "doubt": "With no Hubbard U, rev-vdW-DF2 forms NiO from its elements with a static energy of -1.50 eV, 40% less in size than r²SCAN+rVV10's -2.51, so it may miss an oxide. The precursor's carbon has no sink in the model's main runs, so any that stays shuts the face, and limits the growth by assumption. A lack of deposition by the precursor alone, or a window's upper end, is therefore no sign that it's stable. In the other limit, if its carbon can also become graphite with no barrier, which may be too easy, the precursor alone first goes on depositing at 150 °C in rev-vdW-DF2. Only bare C atoms and chains become graphite, so any other fragments can jam the face, and delay that by over 100 K. NiO leaves as fast as its vapour pressure in the model allows at 550 to 650 °C in RPBE. That rate is an upper bound, and the pressure can be several powers of ten off, so any etching, onset or end of growth there is unsure.", "rev-vdW-DF2": {"outcomes": {"50 °C": "no growth of Ni", "75 to 225 °C": "self-limited growth", "250 °C": "growth; the deposit rises steeply with a longer dose of Ni(CH2CHCH2)2, to several layers", "275 to 400 °C": "unlimited growth, with solid C favoured", "425 to 475 °C": "unlimited growth, with solid C favoured; the precursor by itself deposits more if its residues can form Ni3C (which is unstable to its elements at 300 °C, and so stands for an impure film)", "500 to 650 °C": "unlimited growth, with solid C favoured"}, "°C": [100, 150, 200, 250, 300, 350, 400], "Ni in a cycle": [1.7, 1.9, 1.9, 2.4, 3.6, 5.9, 9.5], "Ni from the precursor alone, with no sink for its carbon": [0, 0.011, 0.11, 0.49, 1.3, 3.2, 7.0], "Ni from the precursor alone, if its residues can form solids, and its carbon graphite, with no barrier": [0, 0.76, 9.8, 160, 1800, 14000, 76000], "atoms a nm² in a cycle with longer doses of Ni(CH2CHCH2)2": {"200 °C": {"times as long": [1, 10, 100], "Ni": [1.9, 3.0, 14]}, "225 °C": {"times as long": [1, 10, 100], "Ni": [2.1, 5.0, 35]}, "250 °C": {"times as long": [1, 10, 100], "Ni": [2.4, 8.3, 67]}}, "C left in broken ligands by its first dose": [10, 11, 9.6, 9.5, 9.5, 9.5, 9.5], "at_50_°C_where_the_cycles_give_no_growth": {"left_on_each_nm2": {"O*": 8.5, "H*": 6.4, "NiO(CH2CHCH2)*": 3.0, "CHCHO*": 0.053}, "most_limiting_step": "H* + O* → OH*, in the dose and purge of H2. Its barrier on the bare face is 1.25 eV. Made ten times faster both ways, it raises the growth a few cycles later from 0.0002 to 0.39, the most of 27 tried that pile up no residue. Over the last 20 of 200 more cycles the mean growth is 0.39 with that haste, and 0.00019 without."}}, "r²SCAN+rVV10": {"outcomes": {"50 °C": "no growth of Ni, with solid NiO favoured", "75 °C": "self-limited growth, with solid NiO favoured", "100 to 300 °C": "self-limited growth", "325 °C": "growth; the deposit rises steeply with a longer dose of Ni(CH2CHCH2)2, to several layers", "350 to 650 °C": "unlimited growth, with solid C favoured"}, "°C": [100, 150, 200, 250, 300, 350, 400], "Ni in a cycle": [1.7, 1.8, 1.8, 1.8, 2.4, 3.4, 4.1], "Ni from the precursor alone, with no sink for its carbon": [0, 0, 0.0081, 0.043, 0.26, 1.2, 2.2], "Ni from the precursor alone, if its residues can form solids, and its carbon graphite, with no barrier": [0, 0.62, 8.5, 140, 1700, 13000, 74000], "atoms a nm² in a cycle with longer doses of Ni(CH2CHCH2)2": {"275 °C": {"times as long": [1, 10, 100], "Ni": [2.0, 4.1, 25]}, "300 °C": {"times as long": [1, 10, 100], "Ni": [2.4, 7.3, 57]}, "325 °C": {"times as long": [1, 10, 100], "Ni": [2.9, 13, 110]}}, "C left in broken ligands by its first dose": [10, 11, 9.7, 9.5, 9.5, 9.5, 9.5], "at_50_°C_where_the_cycles_give_no_growth": {"left_on_each_nm2": {"H*": 18, "O*": 8.1, "NiO(CH2CHCH2)*": 3.0, "CHCHO*": 0.071}, "most_limiting_step": "H* + O* → OH*, in the dose and purge of H2. Its barrier on the bare face is 1.30 eV. Made ten times faster both ways, it raises the growth a few cycles later from 2.3e-08 to 0.057, the most of 4 tried that pile up no residue. Over the last 20 of 200 more cycles the mean growth is 0.057 with that haste, and 2.4e-08 without."}}, "optB88-vdW": {"outcomes": {"50 to 75 °C": "no growth of Ni, with solid C favoured", "100 to 200 °C": "self-limited growth", "225 °C": "growth; the deposit rises steeply with a longer dose of Ni(CH2CHCH2)2, to several layers", "250 to 650 °C": "unlimited growth, with solid C favoured"}, "°C": [100, 150, 200, 250, 300, 350, 400], "Ni in a cycle": [2.2, 2.2, 2.4, 4.6, 18, 51, 78], "Ni from the precursor alone, with no sink for its carbon": [0, 0.051, 0.25, 2.0, 14, 46, 75], "Ni from the precursor alone, if its residues can form solids, and its carbon graphite, with no barrier": [0.0069, 0.29, 5.3, 67, 790, 6300, 36000], "atoms a nm² in a cycle with longer doses of Ni(CH2CHCH2)2": {"200 °C": {"times as long": [1, 10, 100], "Ni": [2.4, 5.4, 36]}, "225 °C": {"times as long": [1, 10, 100], "Ni": [3.0, 12, 99]}}, "C left in broken ligands by its first dose": [13, 11, 9.5, 9.5, 9.5, 9.5, 9.5], "at_75_°C_where_the_cycles_give_no_growth": {"left_on_each_nm2": {"O*": 7.7, "NiO(CH2CHCH2)*": 2.9, "H*": 0.093}, "most_limiting_step": "H* + O* → OH*, in the dose and purge of H2. Its barrier on the bare face is 1.28 eV. Made ten times faster both ways, it raises the growth a few cycles later from 0.13 to 2.2, the most of 21 tried that pile up no residue. Over the last 20 of 200 more cycles the mean growth is 2.2 with that haste, and 0.13 without."}}, "RPBE": {"outcomes": {"50 to 575 °C": "no growth of Ni", "600 to 650 °C": "etching"}, "°C": [100, 150, 200, 250, 300, 350, 400], "Ni in a cycle": [0, 0, 0.0061, 0.011, 0.019, 0.03, 0.045], "Ni from the precursor alone, with no sink for its carbon": [0, 0, 0, 0, 0.0069, 0.012, 0.02], "Ni from the precursor alone, if its residues can form solids, and its carbon graphite, with no barrier": [0, 0, 0.0061, 0.011, 0.019, 0.031, 0.047], "C left in broken ligands by its first dose": [0.0079, 0.019, 0.036, 0.067, 0.11, 0.18, 0.27], "at_400_°C_where_the_cycles_give_no_growth": {"left_on_each_nm2": {}, "most_limiting_step": "Ni(CH2CHCH2)2* → Ni(CH2CHCH2)* + CH2CHCH2*, in the dose and purge of Ni(CH2CHCH2)2. Its barrier on the bare face is 0.33 eV. Made ten times faster both ways, it raises the growth a few cycles later from 0.045 to 0.31, the most of 25 tried that pile up no residue. Over the last 20 of 200 more cycles the mean growth is 0.31 with that haste, and 0.045 without."}}, "rev-vdW-DF2, if every adsorbate crowds every other": {"50 to 100 °C": "no growth of Ni, with solid NiO favoured", "125 °C": "no growth of Ni", "150 to 225 °C": "self-limited growth", "250 to 650 °C": "unlimited growth, with solid C favoured"}}, "one_simulated_cycle": {"about": "Cycle 3 of rev-vdW-DF2's simulation at 175 °C, on each nm². Only the largest amounts are given.", "doses": [{"dose": "Ni(CH2CHCH2)2", "gases_given_off_less_taken_up": {"H2(g)": 5.0, "Ni(CH2CHCH2)2(g)": -1.8, "C2H2(g)": 0.47, "CH3CHCH2(g)": 0.018}, "left_after_its_purge": {"CHC*": 3.0, "C2H2*": 1.5, "CH3C*": 0.47}}, {"dose": "O2", "gases_given_off_less_taken_up": {"O2(g)": -15, "CO2(g)": 10, "H2(g)": 2.8, "H2O(g)": 0.92}, "left_after_its_purge": {"O*": 9.5}}, {"dose": "H2", "gases_given_off_less_taken_up": {"H2(g)": -9.5, "H2O(g)": 9.5}, "left_after_its_purge": {}}]}, "simulated_window_up_to_400_°C": {"rev-vdW-DF2": "75 to 225 °C", "r²SCAN+rVV10": "100 to 300 °C", "optB88-vdW": "100 to 200 °C", "RPBE": "none", "agreement": "The functionals disagree on whether there is one.", "rev-vdW-DF2, if every adsorbate crowds every other": "150 to 225 °C", "what the precursor's own deposition leaves of each window if its carbon can also become graphite with no barrier": {"rev-vdW-DF2": "75 to 125 °C", "r²SCAN+rVV10": "100 to 125 °C", "optB88-vdW": "100 to 150 °C"}, "caveat": "Within rev-vdW-DF2's window, a long dose of the precursor by itself favours solid C. It might go on decomposing on that solid, which the model can't show, so a real window may end far lower.", "solids_within_a_cycle": "At 175 °C rev-vdW-DF2 favours solid C after Ni(CH2CHCH2)2, by 1.19 eV an atom; and NiO after O2, by 0.48 eV an atom. The model keeps such atoms on top, for another dose to remove, so a real film may be less pure, or that solid.", "self-limited growth, without the window's other conditions": {"rev-vdW-DF2": "75 to 225 °C", "r²SCAN+rVV10": "75 to 300 °C", "optB88-vdW": "100 to 200 °C", "RPBE": "none"}}}